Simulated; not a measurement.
{"formula": "FeS2", "space_group": "Pa-3", "property": "spin–orbit splittings at the band edges", "method": {"name": "r²SCAN with spin–orbit coupling", "program": "dft", "known_error": "In our tests on 11 semiconductors with no atom heavier than tellurium, r²SCAN's split-off energies were typically 5% under the measured ones (in Carrier and Wei, arXiv:cond-mat/0403409), while its gaps are usually too narrow, and its spin splittings have had only one test against measurement (Sakano et al., arXiv:1205.3005)."}, "notes": ["The bands, and so the gap, were made self-consistent with spin–orbit coupling, with no atom moved.", "The crystal has an inversion, which with time reversal keeps every level twofold, so no band's spins are split.", "Coordinates of k are in the reciprocal axes of the conventional cell.", "The remaining notes are on the crystal's structure and ground state.", "A real form can lie above another if it is made at high pressure or temperature. DFT can also misrank two forms, as r²SCAN puts rutile above anatase, and hcp Co above bcc."], "structure": {"cell": {"a": 5.403}, "sites": [["Fe", "4a", 0, 0, 0], ["S", "8c", 0.385, 0.385, 0.385]], "relaxed_in": "r²SCAN", "starting_structure": "a measured one from the Crystallography Open Database"}, "values": {"r²SCAN_gap_without_the_coupling_eV": 0.91, "r²SCAN_gap_with_the_coupling_eV": 0.91, "valence_top_at": "near k = (0.46, 0, 0)", "conduction_bottom_at": "Γ", "valence_spin_splitting_meV": 0, "valence_spin_splitting_coefficient_α_eV_Å": 0, "conduction_spin_splitting_meV": 0, "conduction_spin_splitting_coefficient_α_eV_Å": 0}, "ground_state": {"method": "r²SCAN", "program": "dft", "energy_above_hull_meV_per_atom": 11, "magnetic_order": "none"}, "notes_on_the_results": {"notes": ["Without the coupling, neither edge is a threefold level that lies clear of the other bands, so no split-off energy is given.", "The remaining notes are on the crystal's structure and ground state.", "The crystal lies 11 meV per atom above another structure of this formula, a measured one (COD 9013067) in space group Pnnm.", "At its size, the gap in r²SCAN is typically 20 to 40% too narrow, by our tests, and can be under half the real one."]}, "run_times": {"this_property": ["r²SCAN+SOC single point with band energies (12 atoms, 5×5×5 k-mesh, with a search for the band edges over many further k-points): 8 s on 16 vCPUs (AMD EPYC)."]}}